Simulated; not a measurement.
{"formula": "Y3Si3O10F", "space_group": "P2_1/c", "property": "orbital make-up of the electronic states", "method": {"name": "r²SCAN, with Löwdin's projections of the states", "program": "our DFT code", "known_error": "In our tests on 61 crystals, our DFT code and VASP agreed within 0.05 eV on a centre and 1 point on a share nine times in ten, but another choice of orbitals often changes a share by 10 to 60% of itself, and typically moves a centre by 0.1 eV, or by 0.3 for an early metal's d and 0.7 for a metal's p."}, "notes": ["Our DFT code projects the states on free atoms' orbitals, made orthogonal by Löwdin's method, and our own script averages over energy, so counts and shares are approximate.", "A shell's centre is the mean energy of the middle 80% of its filled states, over all its element's atoms, and its marks are the means around their 10% and 90% points. Its count includes its share of the bonds, so a formally empty shell has one too.", "What a shell has below the lowest energy that is counted, as in the 2s bands of N, O and F, is left out, so its count can be short.", "Energies are from the valence-band top, and states are counted down to −12 eV. A shell may have gaps between its marks, so its centre is a mean and needn't be a level. Weight in a distant band can pull a mark far out, and the centre too.", "The shares of the highest filled and the lowest empty state are means over any states that are degenerate with them. Those within 0.3 eV can differ, since a flatter band nearby can outweigh that state.", "The rest of the states lies in shells that aren't named, such as most elements' outer s, or in no orbital, as between the atoms. At the lowest empty state it is so large that the named shells are a poor description. Most metals' empty p shells aren't projected on, so their neighbours' counts and shares take in part of that weight.", "The d shell of Y is wide enough to take in part of the neighbours' states, so its weight in the filled states can be too high.", "The remaining notes are on the crystal's structure and ground state.", "The gap in r²SCAN is typically 20 to 30% too narrow, by our tests."], "values": {"filled_shells": {"Y 4d": {"electrons_per_atom": 1.1, "centre_eV": -2.89, "lower_mark_eV": -4.8, "upper_mark_eV": -0.9}, "Si 3p": {"electrons_per_atom": 0.9, "centre_eV": -3.96, "lower_mark_eV": -6.1, "upper_mark_eV": -2.1}, "O 2p": {"electrons_per_atom": 5.1, "centre_eV": -2.27, "lower_mark_eV": -5.1, "upper_mark_eV": -0.5}, "F 2p": {"electrons_per_atom": 5.6, "centre_eV": -3.73, "lower_mark_eV": -4.6, "upper_mark_eV": -2.4}}, "shares_within_0.3_eV_of_the_valence_band_top_percent": {"O 2p": 95, "Y 4d": 2, "Si 3p": 1, "the rest": 2}, "shares_within_0.3_eV_of_the_conduction_band_bottom_percent": {"Y 4d": 66, "O 2p": 5, "Si 3p": 3, "the rest": 26}, "shares_of_the_highest_filled_state_percent": {"O 2p": 96, "Y 4d": 1, "Si 3p": 1, "the rest": 1}, "shares_of_the_lowest_empty_state_percent": {"Y 4d": 28, "Si 3p": 2, "O 2p": 2, "the rest": 68}}, "structure": {"cell": {"a": 7.331, "b": 11.161, "c": 11.934, "beta": 120.31}, "sites": [["Y", "4e", 0.0942, 0.2293, 0.1887], ["Y", "4e", 0.2444, 0.0318, 0.9817], ["Y", "4e", 0.3051, 0.098, 0.5039], ["Si", "4e", 0.2143, 0.5378, 0.2083], ["Si", "4e", 0.2165, 0.5862, 0.7407], ["Si", "4e", 0.3781, 0.7452, 0.1112], ["O", "4e", 0.0064, 0.6045, 0.1924], ["O", "4e", 0.011, 0.144, 0.8032], ["O", "4e", 0.1513, 0.0246, 0.1379], ["O", "4e", 0.1546, 0.0885, 0.6295], ["O", "4e", 0.2139, 0.6807, 0.4835], ["O", "4e", 0.3035, 0.6093, 0.1234], ["O", "4e", 0.3501, 0.55, 0.8918], ["O", "4e", 0.3875, 0.6772, 0.7317], ["O", "4e", 0.3957, 0.5218, 0.361], ["O", "4e", 0.3965, 0.2274, 0.3798], ["F", "4e", 0.2554, 0.2153, 0.0602]], "relaxed_in": "r²SCAN", "starting_structure": "a measured one from the Crystallography Open Database"}, "ground_state": {"method": "r²SCAN", "program": "our DFT code", "energy_above_hull_meV_per_atom": 0, "magnetic_order": "none"}, "run_times": {"this_property": ["Our DFT code, r²SCAN single point with density of states (68 atoms, 36 k-points, 240-point k-mesh for the density of states): 4.5 min on 16 vCPUs (AMD EPYC)."]}}